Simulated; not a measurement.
{"formula": "CaYCuSe2S", "space_group": "Cmcm", "property": "Seebeck coefficient against doping and temperature", "of": {"carriers": "electrons"}, "method": {"name": "Boltzmann equation at a constant relaxation time, on HSE06's bands with spin–orbit coupling, as our own script fitted them to its levels and r²SCAN's", "program": "The DFT code and BoltzTraP2 26.3.1", "known_error": "In our only tests with gaps over 1 eV in r²SCAN, on three oxides and TiCoSb, whose gaps reach 2.2 eV, it fell short of all 14 measured coefficients, typically by a third. Our checks add no k-points between the lines that a note describes, so a value can occasionally be off by several times what they show, above all where many bands cross near an edge, as in a supercell."}, "notes": ["Each mass is that of one parabolic band with as many electrons and the same conductivity or Seebeck coefficient.", "The values without an axis are for grains of all orientations side by side.", "While one sign of carrier conducts, the coefficient depends on how the relaxation time changes with energy, and not on its length. The second set of values has scattering in proportion to the density of states, which in doped crystals missed measurements by more, nearly always falling short, and sometimes had the wrong sign.", "The highest power factor is sought among the dopings of 10¹⁷ to 10²¹ per cm³ that give the coefficient the carriers' own sign, and leave the Fermi level within 0.5 eV of the gap.", "Doping only moves the Fermi level in the static crystal's bands, which is crude at 10²¹ per cm³. Phonon drag and polarons are left out, and whether the crystal can be so doped or so heated isn't calculated.", "The remaining notes are on the crystal's structure and ground state.", "r²SCAN puts Cu's and Ag's filled d levels too high, so such a compound's gap is typically 0.6 to 1.1 eV too narrow, and can close."], "values": {"net_doping_per_cm3": [1e+18, 1e+19, 1e+20, 1e+21], "seebeck_coefficient_microvolt_per_K": {"300 K": [-437, -243, -85, null], "600 K": [-527, -330, -150, -44], "900 K": [-581, -384, -196, -64]}, "seebeck_coefficient_with_scattering_by_density_of_states_microvolt_per_K": {"300 K": [-394, -203, -58, null], "600 K": [-480, -284, -109, -12], "900 K": [-530, -333, -147, -24]}, "seebeck_coefficient_by_axis_microvolt_per_K": {"a": {"300 K": [-436, -243, -86, null], "600 K": [-527, -331, -151, -51], "900 K": [-584, -387, -200, -74]}, "b": {"300 K": [-442, -248, -88, null], "600 K": [-530, -334, -150, -27], "900 K": [-580, -383, -192, -41]}, "c": {"300 K": [-433, -240, -82, null], "600 K": [-520, -324, -143, null], "900 K": [-573, -376, -188, null]}}, "conductivity_over_relaxation_time_1e18_per_ohm_m_s": {"300 K": [0.049, 0.49, 4.8, null], "600 K": [0.048, 0.48, 4.7, 40], "900 K": [0.047, 0.47, 4.6, 39]}, "conductivity_over_relaxation_time_by_axis_1e18_per_ohm_m_s": {"a": {"300 K": [0.084, 0.84, 8.2, null], "600 K": [0.082, 0.82, 8.1, 75], "900 K": [0.081, 0.81, 8.0, 75]}, "b": {"300 K": [0.034, 0.35, 3.6, null], "600 K": [0.035, 0.35, 3.5, 25], "900 K": [0.034, 0.34, 3.4, 24]}, "c": {"300 K": [0.028, 0.28, 2.6, null], "600 K": [0.027, 0.26, 2.5, null], "900 K": [0.025, 0.25, 2.4, null]}}, "undoped_seebeck_coefficient_microvolt_per_K": {"900 K": -299}, "undoped_seebeck_coefficient_with_scattering_by_density_of_states_microvolt_per_K": {"900 K": -597}, "undoped_seebeck_coefficient_by_axis_microvolt_per_K": {"a": {"900 K": -552}, "b": {"900 K": -157}, "c": {"900 K": null}}, "undoped_conductivity_over_relaxation_time_1e18_per_ohm_m_s": {"900 K": 5.5e-05}, "undoped_conductivity_over_relaxation_time_by_axis_1e18_per_ohm_m_s": {"a": {"900 K": 8.2e-05}, "b": {"900 K": 4.4e-05}, "c": {"900 K": 3.9e-05}}, "undoped_carriers_of_each_sign_per_cm3": {"900 K": 750000000000000.0}, "fermi_level_above_the_conduction_band_bottom_eV": {"300 K": [-0.07, 0.0, 0.11, 0.5], "600 K": [-0.19, -0.06, 0.1, 0.49], "900 K": [-0.33, -0.15, 0.06, 0.48]}, "conductivity_mass_in_electron_masses": {"300 K": [0.58, 0.58, 0.59, null], "600 K": [0.59, 0.59, 0.6, 0.71], "900 K": [0.6, 0.6, 0.62, 0.72]}, "seebeck_mass_in_electron_masses": {"300 K": [0.64, 0.64, 0.65, null], "600 K": [0.65, 0.65, 0.65, 0.74], "900 K": [0.66, 0.66, 0.67, 0.73]}, "highest_power_factor_over_relaxation_time_1e10_W_per_m_K2_s": {"300 K": null, "600 K": 11, "900 K": 20}, "doping_at_that_power_factor_per_cm3": {"300 K": null, "600 K": 1e+20, "900 K": 3e+20}, "seebeck_coefficient_at_that_power_factor_microvolt_per_K": {"300 K": null, "600 K": -132, "900 K": -130}, "gap_of_these_bands_eV": 1.82}, "structure": {"cell": {"a": 3.955, "b": 12.994, "c": 10.314}, "sites": [["Ca", "4c", 0, 0.2578, 0.25], ["Y", "4a", 0, 0, 0], ["Cu", "4c", 0, 0.5211, 0.25], ["Se", "8f", 0, 0.3546, 0.5721], ["S", "4c", 0, 0.92, 0.25]], "relaxed_in": "r²SCAN", "starting_structure": "a calculated one from the Open Quantum Materials Database"}, "ground_state": {"method": "r²SCAN", "program": "dft", "energy_above_hull_meV_per_atom": 1, "magnetic_order": "none"}, "notes_on_the_results": {"notes": ["The bands are r²SCAN's, corrected by a fit to HSE06's own levels at 51 k-points. Near the edges the fit misses a point that is left out of it by about 8 meV, on average.", "The bands have a gap of 1.82 eV, against a gap of 1.30 eV in r²SCAN with spin–orbit coupling.", "Within 0.3 eV of their bottom, the conduction bands have minima at the zone-boundary point k = (0, 1, 0) (one valley). Here k is in the reciprocal axes of the conventional cell. Valleys with a barrier of under 15 meV between them count as one. Where two bands cross, the interpolation can make the crossing look like a valley.", "The sums count the calculated bands' states within 1.2 eV of the band edges, with BoltzTraP2's limit on the Fermi function's argument (fd._FD_XMAX) set to 60. For the second set, our script finds the mean squared velocity at each energy in bins of 0.005 meV, on up to eight randomly shifted k-meshes.", "BoltzTraP2 interpolated the bands from 267 k-points that symmetry leaves distinct, and misses further points near the edges by about 1 meV. The crystal's lattice planes lie up to 10.3 Å apart, so each k-point near a band edge was put on a line of 12 across the zone, at right angles to those planes. As a check, the sums were repeated with lines of half as many, and with a Fourier series that is smoother from one line to the next, each time with other random shifts. That changes the given tables of Seebeck coefficients and conductivities by 3% or less, with a coefficient's size taken as at least 86 μV/K and at most 500. Any that it changes by over 5%, or doesn't give, is null, as is an axis's coefficient wherever its conductivity is. So is any mass or power factor that rests on one, or itself changes by over 10%, or whose best doping isn't settled.", "The undoped values hang on the gap, and the coefficient above all on the assumption that electrons and holes have the same relaxation time. At 900 K they hold only for a perfect crystal, since a real one's defects can outnumber so few carriers. At 300 and 600 K so few carriers cross the gap that they aren't given."]}, "run_times": {"this_property": ["r²SCAN+SOC single point with band energies, 5 runs (12 atoms, 48 k-points): from 10 s (bands at 7 k-points) to 67 s (bands at 73 k-points) on 16 vCPUs, summing to 2.1 min.", "Gaussian-process model of a hybrid's correction to the bands, 4 runs: 1 to 2 s each on 4 vCPUs (AMD EPYC), summing to 6 s.", "HSE06+SOC single point with band energies, 4 runs (12 atoms, 20 k-points, light settings): from 2.0 min (bands at 9 k-points) to 3.7 min (bands at 12 k-points) on 32 vCPUs (Intel Xeon), summing to 12 min.", "r²SCAN+SOC single point with band energies, 2 runs (12 atoms, 48 k-points): 2.2 min (bands at 88 k-points) and 2.2 min (bands at 89 k-points) on 16 vCPUs (Intel Xeon).", "BoltzTraP2, band interpolation and Boltzmann transport, 3 runs (12 atoms, 9 bands): from 12 s (267 irreducible k-points) to 15 s (186 irreducible k-points) on 4 vCPUs (AMD EPYC), summing to 40 s.", "BoltzTraP2, band interpolation and search for valleys (12 atoms, 9 bands, 96 irreducible k-points): 4 s on 4 vCPUs (AMD EPYC).", "Together these used 8.4 vCPU-hours."]}}